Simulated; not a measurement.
{"formula": "WS2", "space_group": "P6_3/mmc", "property": "point defect", "of": {"defect": "interstitial F"}, "method": {"name": "HSE06 supercell at one k-point, with the atoms relaxed from where r²SCAN+rVV10 left them after a search in PBEsol, and corrected for its size, with r²SCAN+rVV10's changes of energy in a larger supercell of 114 atoms", "program": "VASP 6.6.1, with our DFT code for the band gap and the permittivities, and pydefect 0.10.1 for the correction", "known_error": "This sort of defect wasn't checked systematically, but donors' levels deeper than 0.1 eV were 0.3 eV from measured ones on average, and anion vacancies' 0.5 eV; those tests had no larger supercell and no relaxation in the hybrid. This method failed a later check on impurities of many sorts, though it would have passed without the cases in Ge. It missed 11 of 52 measured levels, and we allowed at most a fifth. With each missed one put at a band edge, it was off by 17% of the gap on average, and a guess of mid-gap by 24%. That leaves out 54 more, which it hadn't settled or hadn't been run for. Of the 33 in hosts other than Ge it missed 2, and was off by 9%, against that guess's 24%."}, "notes": ["Charges from +1 to −1 were calculated, in a supercell of 54 atoms whose images lie 9.5 Å apart. There, at one mean-value k-point, away from Γ, VASP relaxed eleven defect structures with PBEsol, and then, with r²SCAN+rVV10, the best at each charge that the defect held. A relaxation stops, often at its first step in the second functional, once it is predicted to gain under 4 meV more in the first or 8 meV in the second, and that gain is counted. One that runs out of steps may have up to 50 meV left. The size correction (after Kumagai and Oba) uses a static permittivity of 5.4 to 13.3 by axis.", "Only its likeliest places were calculated, so a lower one may have been missed. Only the nearest neighbours are listed, so longer bonds may be left out.", "The remaining notes are on the crystal's structure and ground state.", "The gap in r²SCAN+rVV10 is typically 20 to 30% too narrow, by our tests."], "caution": "Some of these results are doubtful; see the notes after them.", "values": {"host_band_gap_eV": 1.59, "stable_charges": [1, -1], "further_charges_may_be_stable": true, "transition_levels": [{"charges": "+1/-1", "above_valence_band_eV": 0.1, "below_conduction_band_eV": 1.49}]}, "structure": {"cell": {"a": 3.17, "c": 12.492}, "sites": [["W", "2c", "1/3", "2/3", 0.25], ["S", "4f", "1/3", "2/3", 0.6249]], "relaxed_in": "r²SCAN+rVV10", "starting_structure": "a measured one from the Crystallography Open Database"}, "ground_state": {"method": "r²SCAN+rVV10", "program": "our DFT code", "energy_above_hull_meV_per_atom": 0, "magnetic_order": "none"}, "notes_on_the_results": {"notes": ["VASP then relaxed the perfect cell and four of the defect's structures in HSE06, on the same lattice but without dispersion forces. The perfect cell's atoms moved by up to 0.02 Å, which gained 0.14 eV, and the defect's structures were given the same moves beforehand. The valence-band top is the perfect cell's highest level, moved by r²SCAN's step from its k-point to the true top. The gap of 1.59 eV is HSE06's by our DFT code on r²SCAN's structure, plus the 0.01 eV by which relaxing widened it at the cell's k-point. These values leave out spin–orbit coupling, which narrows the ground state's gap by 0.05 eV.", "With r²SCAN+rVV10, VASP also relaxed the states that are stable or nearly so in a larger supercell, of 114 atoms whose images lie 13.8 Å apart, and corrected them likewise. That changed their energies by −0.03 eV at +1 and +0.08 eV at −1. HSE06 wasn't run in that cell, and its energies at those charges are given the same changes.", "As the Fermi level rises through the gap, the defect's charge goes from +1 to −1. (+1/−1) lies 0.10 eV above the valence-band top and 1.49 eV below the conduction-band bottom. It takes more than one electron at once, but there the charge 0 lies 0.00 eV higher by a hydrogen-like estimate, so near that a negative U isn't shown.", "Counting from the valence-band top, the study from r²SCAN+rVV10's energies, in HSE06's gap of 1.58 eV on r²SCAN's structure, has (0/−1) shallow, about 0.093 eV from the valence-band top by a hydrogen-like model.", "At a charge of −1, it has 6 S at 2.46 to 2.51 Å. At a charge of +1, it has 1 S at 1.57 Å.", "The defect's own relaxation in HSE06 gained 0.08 eV at +1, 0.25 eV at 0 and 0.00 eV at −1.", "A charge of 0 came out stable in r²SCAN, and here its energy is only an estimate, so the level that skips it may be false.", "The level (+1/−1) lies so near the valence-band top that the charge +1 may not be stable.", "The functionals r²SCAN+rVV10 and HSE06 agree that this defect can turn negative (an acceptor level), but not on whether it can also turn positive (a donor level): in r²SCAN+rVV10 it is stable at a charge of 0 and −1; in HSE06 at +1 and −1. A level counts here however deep it is, and needn't dope the crystal. Further charges may be stable in HSE06. No level has a value in two of them. These results aren't independent: the hybrid starts from r²SCAN+rVV10's structures and spins and tries no other charge, and r²SCAN+rVV10 takes HSE06's band edges. The defect wasn't calculated in DD-RSH-CAM.", "Across a series of dopants between the atoms in this crystal, r²SCAN+rVV10, HSE06 and DD-RSH-CAM only partly agree on the trend of the levels that all three give as values. Among 6 dopants, 10 pairs of those levels have the same charges and lie at least 5% of the gap apart in some functional, and all three put 7 of these pairs in the same order. That leaves out any level that one of them doesn't settle, on which they may agree less. On whether a dopant can turn positive, negative, both or neither anywhere in the gap, they agree for 10 of the 11 whose stable charges all three give."]}, "run_times": {"this_property": ["Our DFT code, r²SCAN single point, 2 runs (6 atoms): 5 s (98 k-points) and 5 s (432 k-points) on 4 vCPUs (AMD EPYC).", "Our DFT code, r²SCAN single point with band energies, 4 runs (6 atoms): from 4 s (98 k-points, bands at 7 k-points) to 5 s (98 k-points, bands at 21 k-points) on 4 vCPUs (AMD EPYC), summing to 18 s.", "Our DFT code, HSE06 single point with band energies (6 atoms, 243 k-points, bands at 4 k-points): 33 s on 16 vCPUs (AMD EPYC).", "Our DFT code, r²SCAN DFPT Γ-point phonons, permittivity and Born charges with their ground state (6 atoms, 243 k-points, further k-points of its own for the field's response): 18 s on 16 vCPUs (AMD EPYC).", "pydefect, finite-size charge corrections, 15 runs: 2 to 3 s each on 4 vCPUs (AMD EPYC), summing to 37 s.", "Its runs, timed or not, include those on the perfect crystal, and the semilocal search for the defect's structures."]}}